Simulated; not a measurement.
{"formula": "Ba2LaNbO6", "space_group": "C2/m", "property": "relaxed structure and formation energy", "method": {"name": "r²SCAN", "program": "dft", "known_error": "On oxides and halides in our tests, it missed measured formation enthalpies by 0.07 eV per atom and volumes by 1% on average. Its competing phases and elements may have used any of our builds. Put on one zero, their energies agreed within 0.13 meV per atom in nine of ten, but about one magnetic run in fifty ended in another state."}, "notes": ["The hull is built from a list of measured and predicted phases of these elements, in the same method. Most of those were relaxed by a learned potential and then loosely by DFT, which in a few left the potential's cell as it was.", "In our tests the cohesive energies of 22 transition metals missed by 0.4 eV per atom on average, and a compound carries its elements' errors in proportion.", "A label such as O1 counts that element's sites, in the structure's order.", "The formation energy is relative to bcc Ba, double hcp La, bcc Nb and O₂ molecules.", "In a wide-gap oxide of Ti, V, Nb, Ta, Mo or W, the gap in r²SCAN is typically 0 to 15% below the measured edge of absorption, by our tests."], "caution": "Some of these results are doubtful; see the notes after them.", "structure": {"cell": {"a": 10.529, "b": 6.092, "c": 6.171, "beta": 125.13}, "sites": [["Ba", "4i", 0.2478, 0, 0.7407], ["La", "2a", 0, 0, 0], ["Nb", "2d", 0, 0.5, 0.5], ["O", "4i", 0.2738, 0, 0.2012], ["O", "8j", 0.0402, 0.2687, 0.3152]], "relaxed_in": "r²SCAN", "before_relaxation": {"source": "a measured one from the Crystallography Open Database", "space_group": "C2/m", "cell": {"a": 10.542, "b": 6.091, "c": 6.144, "beta": 125.3}, "sites": [["Ba", "4i", 0.2484, 0, 0.7437], ["La", "2a", 0, 0, 0], ["Nb", "2d", 0, 0.5, 0.5], ["O", "4i", 0.28, 0, 0.198], ["O", "8j", 0.021, 0.25, 0.308]]}}, "values": {"formation_energy_eV_per_atom": -3.296, "energy_above_hull_meV_per_atom": 0, "cohesive_energy_eV_per_atom": 6.44, "band_gap_eV": 3.6, "gap_is_direct": false, "least_direct_gap_eV": 3.71, "density_g_per_cm3": 6.18, "volume_Å3_per_atom": 16.19, "magnetic_order": "none", "dimensions_of_bonding": 3, "is_polar": false, "nearest_neighbours_Å": {"Nb–O": 2.0, "La–O": 2.39, "Ba–O": 2.69}, "neighbours": {"Ba": "11 O at 2.69 to 3.39 Å [1 more O at 3.49 Å]", "La": "6 O at 2.39 Å [LaO₆ octahedron, angles 87 to 93°]", "Nb": "6 O (2 at 2.00 and 4 at 2.01 Å) [NbO₆ octahedron]", "O1": "1 Nb at 2.00 Å, 1 La at 2.39 Å and 3 Ba (1 at 2.69 and 2 at 3.09 Å)", "O2": "1 Nb at 2.01 Å, 1 La at 2.39 Å and 4 Ba (2 at 2.78 to 2.82 and 2 at 3.28 to 3.39 Å)"}, "shortest_distances_of_other_pairs_Å": {"Ba–Nb": 3.71, "Ba–La": 3.74}, "lowest_mixture_of_other_formulas": [{"formula": "Ba4Nb2O9", "space_group": "P6_3/m", "share_of_atoms": 0.75, "formation_energy_eV_per_atom": -3.145, "structure_is_from": "the Materials Project"}, {"formula": "La2O3", "space_group": "P-3m1", "share_of_atoms": 0.25, "formation_energy_eV_per_atom": -3.683, "structure_is_from": "the Materials Project"}], "energy_above_that_mixture_meV_per_atom": -16}, "measured": ["Measured at an unlisted temperature: a = 10.542 Å, b = 6.091 Å, c = 6.144 Å and β = 125.30° (Fu and IJdo, Journal of Solid State Chemistry 179, 1022, 2006; COD 1528503). The relaxed volume is 0.5% larger. In the measured cell, the relaxed fractional coordinates put every atom within 0.22 Å of its measured place.", "The measured linear thermal expansion is 7.71 × 10⁻⁶/K, at room temperature, by thermomechanical analysis, on a polycrystal (Koshy et al., Bulletin of Materials Science, 1999).", "The measured static permittivity is 45, by microwave dielectric resonance, on a ceramic of 97% density (Abdul Khalam et al., Materials Science and Engineering B, 2004).", "Measured: volume 16.10 Å³/atom (diffraction).", "Measured: volume 15.61 Å³/atom (300 K, diffraction)."], "notes_on_the_results": {"notes": ["DFT reaches this structure both by itself and after a learned potential has taken the relaxation's first steps. No distortion of lower symmetry was looked for, except any that an order of spins or orbitals brings, so the crystal may be unstable against one.", "Through its 11 O, Ba shares faces with 4 Ba, 3 La and 3 Nb, edges with 2 Ba, 1 La and 1 Nb, and corners with 10 Ba. Through its 6 O, La shares faces with 6 Ba, edges with 2 Ba, and corners with 6 Nb. Through its 6 O, Nb shares faces with 6 Ba, edges with 2 Ba, and corners with 6 La.", "Another structure of this formula, one built by analogy with a form of Ba₂PrNbO₆, in space group P2_1/c, is level with the crystal, and has nearly the same volume.", "The relaxed crystal is itself among the listed phases, one from the Materials Project, and the Materials Project or the COD lists a sample in its space group.", "No moments survive from a start with parallel spins.", "The band gap is indirect, from a point near k = (0.68, 0.3, −0.59) to the zone-boundary point k = (1, 0, 0). The least direct gap lies at the zone-boundary point k = (1, 0, 0). Here k is in the reciprocal axes of the conventional cell."]}, "run_times": {"relaxation_and_ground_state": ["r²SCAN single point, 3 runs (10 atoms): from 14 s (60 k-points, spin-polarised) to 17 s (6×6×6 k-mesh) on 4 vCPUs (AMD EPYC), summing to 46 s.", "r²SCAN relaxation, 2 runs (10 atoms): 10 s (48 k-points, 5 steps) and 14 s (60 k-points, 4 steps) on 4 vCPUs (AMD EPYC).", "r²SCAN single point with band energies (10 atoms, 60 k-points, bands at 135 k-points): 6 s on 16 vCPUs (AMD EPYC).", "r²SCAN single point with band energies, 2 runs (10 atoms, 60 k-points): 10 s (bands at 49 k-points) and 10 s (bands at 45 k-points) on 4 vCPUs (AMD EPYC).", "Together these used 7.6 vCPU-minutes."]}}